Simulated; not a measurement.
{"formula": "Li7UO6", "space_group": "R3", "property": "refractive index and optical absorption", "method": {"name": "r²SCAN+U by independent particles, moved to HSE06's gap, without excitons, local fields, phonons or spin–orbit coupling", "program": "dft", "known_error": "We have no test on magnets, and in our tests on 54 other crystals with direct gaps over 1.2 eV, it missed the refractive index measured below the gap by 3% on average."}, "notes": ["In a magnet one shift for all transitions is crude, and those within an ion's own shell, which colour many such crystals, are missing. With uranium, spin–orbit coupling could lower the edge by anything from almost nothing to about 1.2 eV, and no value from this spectrum is corrected for that. If p, d or f levels of uranium form a band edge, spin–orbit coupling mixes them, which can brighten a weak or forbidden transition, though not one that parity forbids. r²SCAN+U misplaces the f levels of uranium, so the transitions from or to them are unreliable.", "Spin–orbit coupling, which is left out, splits a partly filled f shell, and may change the gap and this spectrum markedly.", "The onsets share the error of HSE06's gap. We have no test on such magnets, and in our tests on four magnetic dioxides of actinides HSE06 missed the measured gap by 0.3 eV on average.", "Coordinates of k are in the reciprocal axes of the conventional cell.", "The remaining notes are on the crystal's structure and ground state.", "The ground state's moments on uranium are the spins alone, without the orbital moments that spin–orbit coupling brings. The real moments on uranium, and their order, may be quite different, or they may vanish.", "In our tests on UO₂, CeO₂ and CeF₃, the gap in r²SCAN+U was about 1 to 3 eV too narrow (against the measured gaps in Chen and Kaltsoyannis, J. Phys. Chem. C 126, 11426, 2022; Lukens et al., Chemical Science, 2023; and Itoh et al., Journal of Luminescence, 2009).", "With spin–orbit coupling a gap in r²SCAN+U is usually too narrow, so it needn't be nearer the real one than the gap without.", "r²SCAN+U can choose the wrong magnetic order, or give one to a crystal that really has none."], "caution": "The crystal's structure or ground state is in some doubt; see the notes after the results.", "values": {"refractive_index_at_long_wavelengths": 1.79, "electronic_permittivity": 3.2, "refractive_index_at_589_nm": 1.82, "refractive_index_at_589_nm_by_polarisation": {"across c": 1.8, "along c": 1.85}, "birefringence_at_long_wavelengths": 0.045, "birefringence_at_589_nm": 0.048, "abbe_number": 39, "onset_of_direct_absorption_at_1_per_μm_eV": 5.68, "onset_above_band_gap_eV": 1.65, "onset_of_direct_absorption_at_10_per_μm_eV": 5.95, "direct_absorption_at_589_nm_per_μm": 0, "efficiency_of_an_ideal_solar_cell_0.5_μm_thick_by_direct_absorption_percent": 0.0}, "structure": {"cell": {"a": 5.638, "c": 15.507}, "sites": [["Li", "3a", 0, 0, 0], ["Li", "9b", 0.0018, 0.3867, 0.4741], ["Li", "9b", 0.0143, 0.7264, 0.5674], ["U", "3a", 0, 0, 0.3557], ["O", "9b", 0.0419, 0.6772, 0.1084], ["O", "9b", 0.0442, 0.3416, 0.9362]], "relaxed_in": "r²SCAN+U (U = 1 eV on uranium)", "starting_structure": "a calculated one from the Alexandria database"}, "ground_state": {"method": "r²SCAN+U", "program": "dft", "energy_above_hull_meV_per_atom": 19, "magnetic_order": "ferromagnetic", "kind_of_order_is_decided_in_this_method": false}, "notes_on_the_results": {"notes": ["Every transition is moved up by 1.24 eV, which makes the least direct gap 4.03 eV, as in HSE06. That is also its band gap.", "The transition across r²SCAN+U's least direct gap, at the zone-boundary point k = (0, 0, 1.5), is forbidden or nearly so: its Kane energy 2|p|²/m is under 0.01 eV. The first transition at that point whose mean Kane energy is 1 eV or more lies 3.05 eV higher.", "Direct absorption that is under 1 per μm, but can still matter in a thick piece, begins at the least direct gap of 4.03 eV.", "The polarisations' onsets lie close together: their spread, from where one reaches 1 per μm to where all do, is 0.02 eV.", "Up to 11 eV, the mean ε₂, smoothed by 0.1 eV, has peaks of 3.1 at 6.3 eV, 2.7 at 7.1 eV, 3.4 at 8.3 eV and 4.3 at 10.4 eV.", "The remaining notes are on the crystal's structure and ground state.", "The crystal lies 19 meV per atom above another structure of this formula, one built by analogy with a form of Li₇BiO₆, in space group P1.", "The magnetic order is undecided, since the lowest states are too close to rank with confidence.", "The gap depends on the order: in r²SCAN+U and on the same k-points, another state, with opposed spins and no net moment, has a gap that is 0.07 eV wider."]}, "run_times": {"this_property": ["HSE06 single point with band energies, 2 runs (14 atoms, 4×4×4 k-mesh, bands at 1 k-point, spin-polarised): 43 to 45 s each on 16 vCPUs (AMD EPYC).", "PBEsol+U single point, 2 runs (14 atoms, 16 k-points, spin-polarised): 4 to 5 s each on 4 vCPUs.", "PBEsol+U search for the lowest filling of the orbitals (14 atoms, 16 k-points, spin-polarised, light settings): 3 s on 4 vCPUs (AMD EPYC).", "r²SCAN+U single point with independent-particle optics, 2 runs (14 atoms, 392 k-points, spin-polarised): 32 s (1 k-point for the optics, 33 empty bands) and 3.4 min (47 empty bands, k·p interpolation between the k-points) on 16 vCPUs.", "Together these used 87 vCPU-minutes."]}}